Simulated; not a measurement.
{"formula": "LaCuP2", "space_group": "Fmm2", "property": "optical response and colour of a metal", "method": {"name": "r²SCAN", "program": "dft", "known_error": "In our tests on 21 metals, its reflectance near 633 nm missed the measured one by 4 percentage points in the median, but by 19 to 28 in copper, TiN and AuAl₂, and in an earlier test by 38 in VN."}, "notes": ["The spectrum is that of independent particles, without local fields or spin–orbit coupling. The free electrons' damping isn't calculated, but taken as 0.1 eV. The transitions between bands are smeared by 0.1 eV, and their lifetimes, which would smooth peaks and dips, are left out.", "A reflectance is a flat surface's at normal incidence, and the colour is that of its mirror reflection in daylight. They and ε are means over polarisations. The film is free-standing and has that mean ε, and the sunlight is AM1.5G. The sphere is far smaller than the wavelength, and a value for a range is a mean over photon energy.", "r²SCAN puts the filled d bands of Cu too high, so any transitions from them begin too low, in a true metal by some tenths of an eV. r²SCAN misplaces the f levels of La, so the transitions from or to them are unreliable.", "The lowest plasmon is taken as the first energy at which ε₁ rises through zero with an ε₂ under 2, or under 5 if that zero is sharp. The strongest peak of energy loss can lie far higher. Over 8 eV ε₁ often grazes zero, so the plasmon can be many eV wide, and another zero could have counted. Its energy hasn't been tested against measurement."], "values": {"unscreened_plasma_energy_of_free_electrons_eV": 3.14, "least_unscreened_plasma_energy_over_polarisations_eV": 0.98, "polarisation_of_plasmon_and_onset": "along c", "lowest_plasmon_eV": 15.49, "interband_onset_eV": null, "reflectance_percent": {"450 nm": 43, "550 nm": 41, "633 nm": 40, "650 nm": 41}, "permittivity_at_633_nm": {"ε1": 10, "ε2": 12}, "interband_ε2": {"0.5 eV": 9.0, "0.75 eV": 7.6, "1 eV": 6.9, "1.25 eV": 11, "1.5 eV": 11, "2 eV": 11, "3 eV": 17, "5 eV": 9.3}, "colour_CIELAB": {"L*": 70, "a*": 1, "b*": -3, "C*": 3}, "sunlight_absorbed_by_an_opaque_piece_percent": 57, "daylight_through_a_10_nm_film_percent": 33, "width_of_hyperbolic_range_eV": 0.62, "absorption_of_a_small_sphere_in_water_um2_per_um3": {"400 to 700 nm": 9.4, "700 to 1350 nm": 5.0}, "mean_interband_ε2_from_800_to_2500_nm": 8.7}, "structure": {"cell": {"a": 5.477, "b": 20.358, "c": 5.498}, "sites": [["La", "8c", 0, 0.1184, 0], ["Cu", "8b", 0.25, 0.25, 0.249], ["P", "8c", 0, 0.1814, 0.4994], ["P", "8d", 0.2038, 0, 0.2798]], "relaxed_in": "r²SCAN", "starting_structure": "a calculated one from the Alexandria database"}, "ground_state": {"method": "r²SCAN", "program": "dft", "energy_above_hull_meV_per_atom": 11, "magnetic_order": "none"}, "notes_on_the_results": {"notes": ["The free electrons' plasma energy is 3.14 eV (2.3 along a, 1.0 along b and 4.8 along c). The plasmon is given for light polarised along c, where the crystal conducts best. That polarisation's ε₁ first rises through zero at 1.07 eV, but with an ε₂ of 9.6 that is too damped to count as a plasmon. The lowest zero that is sharp, or has little loss, is the plasmon at 15.49 eV.", "Up to 8 eV, the mean ε₂ of the transitions between bands has a local peak of 18 at 3.1 eV. For light polarised along c, the ε₂ of the transitions between bands is already over 1 at 0.3 eV, the lowest energy that is looked at, so no onset is given. A clear window, in which it stays under 1 just above the plasmon, is looked for only where the plasmon lies under 5 eV.", "At 633 nm, depending on the polarisation, it reflects 40% along a, 38% along b and 43% along c, a contrast of 5 points.", "Between 0.5 and 5 eV, a small sphere of it in water absorbs with its most prominent peak at 1.02 eV, where its cross-section for each volume is 5.4 μm² per μm³ and ε is −3.1 + 9.1i for the polarisation that absorbs most. By 5 eV that cross-section has risen further, to 47. The sphere's plasmon needs ε₁ near −3.5 and a small ε₂.", "From 0.3 eV, the lowest energy that is looked at, to 0.92 eV the crystal is hyperbolic: ε₁ is negative for one polarisation and positive for another, and in both larger in size than ε₂. The loss matters least at 0.31 eV, where ε is −28 + 33i along a, 13 + 5.1i along b and −188 + 82i along c. Its upper end is set by the negative ε₁, and just beyond it ε is −9.1 + 9.5i along c.", "The remaining notes are on the crystal's structure and ground state.", "The crystal lies 11 meV per atom above another structure of this formula, one built by analogy in space group Pnma."]}, "run_times": {"this_property": ["r²SCAN single point with independent-particle optics (8 atoms, 448 k-points, 112-point k-mesh for the optics, 110 bands, k·p interpolation between the k-points): 1.8 min on 4 vCPUs (AMD EPYC)."]}}